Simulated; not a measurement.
{"material": "amorphous Ge₂₅Sb₁₇Se₄₄Te₁₄", "nominal_atomic_percent": {"Ge": 25.0, "Sb": 17.0, "Se": 44.0, "Te": 14.0}, "how_its_cells_were_made": "A learned potential (a NEP) cooled 6 melts of about 100 atoms (starting temperature 1200 K) at 0.7 K/ps, under 0.3 GPa, and another, PET-MAD, annealed them. VASP, in r²SCAN+rVV10 without spin, then relaxed each glass's atoms and volume at 0 K. The melts were cooled under a load, which was chosen to bring six trial glasses near their measured densities. So fast a quench leaves more disorder than a real glass has, and the composition may really crystallise or unmix.", "cell": "Number 4 of 6. One cell's values scatter about the glass's.", "atoms_in_the_cell": {"Ge": 26, "Sb": 18, "Se": 45, "Te": 14}, "structure": {"method": "A learned potential's quench, last relaxed in r²SCAN+rVV10 by our DFT code.", "cubic_cell_side_angstrom": 14.685, "positions_angstrom": {"Ge": [[3.44, 1.94, 9.61], [9.14, 7.62, 13.03], [8.77, 3.08, 8.7], [11.14, 6.87, 0.49], [1.16, 6.69, 1.68], [3.07, 7.42, 6.41], [8.06, 7.42, 9.68], [6.98, 13.76, 6.38], [7.59, 7.21, 1.68], [13.56, 10.81, 1.83], [11.26, 1.14, 1.8], [5.35, 7.93, 7.17], [9.74, 11.67, 12.05], [6.93, 4.97, 6.46], [3.83, 14.15, 1.61], [14.68, 6.95, 3.97], [12.23, 3.42, 14.54], [2.86, 3.45, 2.36], [12.59, 14.55, 13.13], [11.4, 6.71, 9.05], [6.1, 0.4, 1.97], [6.61, 12.36, 14.53], [7.41, 1.38, 5.56], [5.64, 5.74, 4.0], [3.63, 6.64, 1.12], [10.59, 9.99, 8.88]], "Sb": [[10.13, 7.39, 4.15], [0.52, 7.94, 14.07], [14.12, 9.56, 7.87], [0.63, 0.22, 2.75], [5.18, 1.6, 11.7], [3.6, 10.3, 11.18], [9.91, 2.29, 5.27], [0.57, 10.63, 5.32], [13.94, 11.51, 11.5], [12.45, 13.6, 8.38], [12.03, 3.06, 8.91], [4.07, 9.94, 14.12], [6.03, 10.7, 5.24], [0.26, 1.7, 6.83], [8.6, 0.7, 13.44], [0.09, 5.63, 7.46], [3.71, 12.8, 8.33], [2.53, 4.5, 11.39]], "Se": [[4.77, 4.57, 1.17], [8.51, 5.56, 3.2], [4.96, 13.13, 5.3], [7.5, 13.08, 12.42], [12.69, 5.55, 13.7], [2.33, 1.2, 0.86], [5.9, 1.93, 3.76], [12.75, 2.19, 12.6], [2.96, 4.15, 8.8], [1.76, 7.56, 8.38], [9.34, 4.81, 6.9], [9.28, 11.78, 9.59], [2.82, 0.53, 7.78], [6.46, 1.69, 0.01], [3.6, 7.42, 13.49], [5.03, 4.13, 12.07], [11.51, 13.86, 0.46], [12.91, 7.39, 6.83], [1.04, 4.4, 0.97], [13.64, 1.1, 9.45], [9.99, 1.07, 7.56], [7.62, 13.26, 1.82], [1.9, 1.99, 11.54], [6.82, 7.68, 5.38], [1.41, 1.98, 4.43], [6.12, 6.23, 8.71], [11.87, 8.79, 10.45], [2.65, 9.16, 4.81], [12.8, 3.49, 6.47], [2.42, 12.93, 3.06], [4.3, 13.01, 14.24], [6.86, 10.04, 14.49], [7.43, 6.26, 14.25], [7.83, 2.04, 11.39], [13.55, 9.25, 3.84], [5.71, 10.16, 7.84], [1.06, 9.65, 11.32], [13.28, 2.48, 1.84], [5.3, 7.93, 2.4], [14.68, 12.44, 9.16], [9.34, 8.25, 7.79], [11.88, 10.81, 7.02], [11.18, 13.73, 11.41], [9.12, 8.96, 2.23], [3.41, 12.85, 10.98]], "Te": [[1.36, 10.29, 0.78], [10.3, 14.52, 3.79], [3.11, 5.19, 5.11], [12.28, 5.94, 2.95], [6.31, 13.64, 8.9], [12.56, 9.15, 14.61], [0.32, 13.6, 13.06], [7.31, 9.04, 11.5], [6.27, 2.56, 7.6], [13.77, 5.19, 10.08], [13.78, 14.07, 5.87], [9.78, 3.06, 0.68], [9.37, 5.67, 11.08], [8.6, 11.85, 5.68]]}}, "density": {"method": "The volume that VASP's r²SCAN+rVV10 gave after the learned potential's quench.", "known_error": "It was about 4% under the measured density in 32 chalcogenide glasses and films.", "g_per_cm3": 4.94}, "thermal_conductivity": {"method": "Calculated by the harmonic theory of Allen and Feldman, in r²SCAN+rVV10 without spin, by our plane-wave PAW DFT code. That relaxed the cell's atoms again at its volume, to 0.003 eV/Å, and found its force constants by perturbation theory, at 300 eV and Γ. They were interpolated to 4×4×4 wavevectors, with the long-ranged forces of the Born charges. A mode's diffusivity sums its couplings to the others by the heat flux, and we gave that sum's delta function a Gaussian's standard deviation of 0.35 meV, which is four spacings of the lower half of the modes. The modes have Bose–Einstein statistics, and the structure is frozen at every temperature. Anharmonicity, the long free paths of sound waves, any electrons' heat and a film's interfaces are left out.", "known_error": "It usually reads low, and it failed its check on changes. For about 35 chalcogenide glasses and films at room temperature, it gave a median of about 0.75 of the measured value, and 0.6 to 1.15 for eight in ten. Most bulk selenides read about 0.7, as did Ge₂Sb₂Te₅, the best-measured film, while one laboratory's films and two Te-rich glasses mostly read high. It followed the changes among bulk Ge–Ga–Se glasses, but among like tellurides it did worse than assuming none. Other temperatures are unchecked, and many such glasses soften or crystallise below 600 K.", "cautions": ["Some of these results are doubtful; see the notes after them."], "at_300_k_w_per_m_k": 0.153, "along_x_y_and_z_at_300_k_w_per_m_k": [0.163, 0.159, 0.137], "by_temperature_w_per_m_k": {"100 K": 0.14, "150 K": 0.147, "200 K": 0.151, "250 K": 0.152, "300 K": 0.153, "400 K": 0.154, "500 K": 0.154, "600 K": 0.155}, "notes_on_the_results": {"cautions": ["In this cell, some interpolated modes away from Γ are imaginary, and are left out."]}}, "dielectric_response": {"method": "Perturbation theory in r²SCAN+rVV10 by our DFT code, on one shifted k-point, with the ions' part from the harmonic modes at Γ. One soft mode can dominate that part in a cell.", "known_error": "These weren't checked against measurements, and defect levels in a quenched cell's gap can inflate them. In 99 chalcogenide cells the electronic constant was a median 6% above that of a method in VASP, and the static one 9%.", "electronic_dielectric_constant": 10.5, "static_dielectric_constant": 21.5, "mean_born_charges_e": {"Ge": 2.22, "Sb": 2.8, "Se": -1.95, "Te": -1.46}}, "run_times": ["r²SCAN+rVV10 relaxation, perturbation theory with a field and Allen–Feldman sums in our DFT code (103 atoms): 3,198 s on 16 vCPUs (AMD EPYC)."]}